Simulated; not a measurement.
{"formula": "NbAuB", "space_group": "Cmcm", "property": "plasma frequency and Fermi velocity", "method": {"name": "r²SCAN", "program": "The DFT code and BoltzTraP2 26.3.1", "known_error": "In our tests on 28 metals, its plasma frequencies missed the measured ones by 13% in the median and were mostly too high, most of all in the magnets Fe and FeSn, at 1.7 and 2.6 times the measured."}, "notes": ["BoltzTraP2 interpolated the bands from 1023 irreducible k-points. The sums over the Fermi surface are at 300 K, without spin–orbit coupling. The plasma frequency is Drude's, unscreened. All electrons are taken to have one mean free path λ, which isn't calculated. Correlations that make electrons heavier are left out."], "structure": {"cell": {"a": 3.299, "b": 15.983, "c": 3.061}, "sites": [["Nb", "4c", 0, 0.0811, 0.25], ["Au", "4c", 0, 0.3042, 0.25], ["B", "4c", 0, 0.4757, 0.25]], "relaxed_in": "r²SCAN", "starting_structure": "a calculated one from the Alexandria database"}, "values": {"plasma_frequency_eV": 4.86, "rms_fermi_velocity_1e5_m_per_s": 6.12, "resistivity_times_mean_free_path_1e-16_ohm_m2": 14.1, "lowest_plasma_frequency_eV": 3.5, "highest_plasma_frequency_eV": 5.82, "resistivity_times_mean_free_path_along_best_axis_1e-16_ohm_m2": 10.4, "resistivity_times_mean_free_path_along_worst_axis_1e-16_ohm_m2": 24.0}, "ground_state": {"method": "r²SCAN", "program": "dft", "energy_above_hull_meV_per_atom": 66, "magnetic_order": "none"}, "notes_on_the_results": {"notes": ["The plasma frequency is 5.82 eV along c, 4.99 along a and 3.50 along b, with a root mean square of 4.86. On their own k-mesh, these sums have 0.33 states per eV and atom at the Fermi level.", "The resistivity times λ is 10.4 × 10⁻¹⁶ Ω m² along c, 13.3 along a and 24.0 along b, with a harmonic mean of 14.1."]}, "run_times": {"this_property": ["r²SCAN single point with band energies, 3 runs (6 atoms, 560 k-points): from 13 s (bands at 162 k-points) to 15 s (bands at 320 k-points) on 4 vCPUs (AMD EPYC), summing to 42 s.", "r²SCAN single point with band energies, 2 runs (6 atoms, 560 k-points): 10 s (bands at 417 k-points) and 10 s (bands at 1,023 k-points) on 16 vCPUs (AMD EPYC).", "BoltzTraP2, band interpolation and Boltzmann transport, 3 runs (6 atoms, 5 bands): from 9 s (162 irreducible k-points) to 14 s (1,023 irreducible k-points) on 4 vCPUs (AMD EPYC), summing to 34 s.", "Together these used 10 vCPU-minutes."]}}